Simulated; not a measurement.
{"layers_of": "HCOO", "formula": "CHO2", "series": "Only the coverage changes.", "face": "Pt(111)", "about": "Part of a network of reactions for the thermal atomic layer deposition of Pt on itself. The slab was cut from the crystal at rev-vdW-DF2's lattice (a = 3.954 Å), and is 6.8 Å thick, with its lowest 50% of atoms held. In rev-vdW-DF2's tests of this slab with Cl, CO and an adatom, a finer k-mesh than the energies' moved an energy of adsorption by up to 0.02 eV (1.5%), a wider cell (where the site was the same) by 0.03 eV (1.7%), and more held layers by 0.04 eV (2.7%), where the percentages are of those energies' mean size.", "method": "Plane-wave PAW DFT in our DFT code. rev-vdW-DF2 made the structures and vibrations, from starts that learned potentials proposed, and r²SCAN+rVV10, optB88-vdW and RPBE are single points on those structures. optB88-vdW is close kin to rev-vdW-DF2, so their agreement shows little. RPBE has no dispersion, so it binds large fragments too weakly, to the slab and to each other. A star marks what is adsorbed. Energies are electronic, with no zero-point energy unless they say so. PET-MAD ran with D3 dispersion. The slab is Pt76, with its lowest 38 atoms held, in a cell of 1.29 nm² by 25 Å, with a dipole correction. Its k-mesh is 2×2 shifted for structures and 3×3 shifted for energies, which are extrapolated from a Gaussian smearing of 0.2 eV. Each energy had a search for lower electronic states. rev-vdW-DF2's also tested for a magnet, and the other methods have spin only where it found one. Each layer is the lowest that was found with every copy whole and touching the slab, and with no atom of the slab over about 1.8 Å from its site. It has to repeat with the cell, so an order that doesn't fit is missed. Copies may not come within bonding distance, of about 1.25 single bonds, except by metal, Si or B atoms, or as bare P. Nothing here tests a layer against breaking up, or against a compound of the film.", "known_errors": ["Against 9 binding energies of H, O and small molecules on Ru, Rh and Ir, derived from measurements, the mean absolute error was 0.33 eV (29% of the mean size) in rev-vdW-DF2, 0.49 (43%) in r²SCAN+rVV10, 0.33 (29%) in optB88-vdW and 0.29 (25%) in RPBE. In rev-vdW-DF2, all of them were too strong. RPBE's error is mostly that of NH₃ and two alkanes, which it binds too weakly or not at all. In rev-vdW-DF2, 7 differences between them of over 0.2 eV (0.61 on average) were 25% off, and 100% had the right sign. So rev-vdW-DF2 missed our pass mark (0.2 eV and 25%, with differences under 50% off and 85% right in sign). Trends between faces are barely tested. No measured case had a halogen, a precursor or a large ligand, or was on Mo or a compound.", "Against the 7 densest layers seen in vacuum on Ru and Rh, the mean absolute error was 0.10 of a layer (17% of the mean size) in rev-vdW-DF2, 0.14 (23%) in r²SCAN+rVV10, 0.10 (17%) in optB88-vdW and 0.08 (14%) in RPBE. Ours end where one more molecule binds by under 30 kT, partly at assumed temperatures, and Cl's and Br's were 56% and 31% too dense in rev-vdW-DF2, though slow sticking may limit the measured ones. Against 2 measured falls of binding with coverage on Ru, the mean absolute error was 0.18 eV (41% of the mean size) in rev-vdW-DF2, 0.15 (34%) in r²SCAN+rVV10, 0.18 (40%) in optB88-vdW and 0.07 (16%) in RPBE. So rev-vdW-DF2 met our pass mark (20% in the layers, and 0.2 eV and 50% in the falls). No measured case was of a large ligand, or on Mo or a compound.", "For 42 random fragments and faces, a search twice as long from another seed differed by 0.010 eV a copy on average over 216 counts (4% of their mean change with coverage), and 0.24 at worst, where no atom of the slab had moved by over 0.8 Å. Where one had, it was 0.037 eV a copy on average over 69 counts (11% of their mean change with coverage), and 0.23 at worst.", "In 54 random cases with no spin in the narrower cells, VASP's r²SCAN+rVV10 gave the changes in a copy's mean energy with coverage within 0.011 eV of this program's on average (2.4% of their mean size), and 0.05 eV at worst."], "search": "At each count the learned potential PET-MAD began 64 to 96 relaxations, of ordered and random arrangements and of changes to the lowest. Another learned potential also ranked the lowest, with short anneals. DFT relaxed up to 4 of each count, and a lower one may exist.", "reaction": "2 H2O(g) + CH4(g) → HCOO* + 3.5 H2(g)", "how_to_read": "A further copy's energy is the mean for those added since the row before. Structures have z from the clean slab's highest atom, and leave out H. Distances between copies leave out H. Only the last listed copy vibrates, with everything else still, and it needn't be a typical one.", "clean_face_in_rev-vdW-DF2": {"sides_Å": [[12.19, 0.0], [-6.09, 10.55]], "repeats_of_its_smallest_cell": 19, "work_function_eV": 5.95, "highest_atoms_Å": "Pt -1.60 6.85 -2.30; Pt -1.92 9.63 -2.30; Pt 1.61 0.18 -2.30; Pt 1.29 2.96 -2.30; Pt 0.96 5.74 -2.30; Pt 0.64 8.51 -2.30; Pt 3.85 1.85 -2.30; Pt 3.53 4.63 -2.30; Pt 3.21 7.40 -2.30; Pt 2.89 10.18 -2.30; Pt 6.42 0.74 -2.30; Pt 6.10 3.52 -2.30; Pt 5.78 6.29 -2.30; Pt 5.45 9.07 -2.30; Pt 8.66 2.40 -2.30; Pt 8.34 5.18 -2.30; Pt -4.17 7.96 -2.30; Pt 11.23 1.29 -2.30; Pt -1.28 4.07 -2.30; Pt -3.20 6.67 0.00; Pt -3.52 9.45 0.00; Pt 0.01 0.00 0.00; Pt -0.31 2.78 0.00; Pt -0.63 5.56 0.00; Pt -0.96 8.34 0.00; Pt 2.25 1.67 0.00; Pt 1.93 4.45 0.00; Pt 1.61 7.23 0.00; Pt 1.29 10.01 0.00; Pt 4.82 0.56 0.00; Pt 4.50 3.34 0.00; Pt 4.18 6.12 0.00; Pt 3.86 8.89 0.00; Pt 7.06 2.23 0.00; Pt 6.74 5.01 0.00; Pt 6.42 7.78 0.00; Pt 9.63 1.12 0.00; Pt 9.31 3.89 0.00"}, "layers": [{"copies": 1, "per_nm²": 0.8, "each_further_copy_eV": {"rev-vdW-DF2": 1.7, "r²SCAN+rVV10": 1.74, "optB88-vdW": 1.59, "RPBE": 2.6, "range": "1.01 eV, 53% of their mean size (0.15 eV without RPBE)", "signs": "agree"}, "in_rev-vdW-DF2": {"copies_by_their_bonds": {"O to 1 Pt (×2)": 1}, "bonds_to_the_slab_Å": {"O–Pt": "2.11 to 2.12"}, "mean_bader_charge_e": -0.42, "work_function_eV": 5.59, "largest_move_of_a_slab_atom_Å": 0.07, "the_last_copy's_wavenumbers_cm-1": "91 123 128 305 343 344 749 953 1280 1312 1489 2950", "structure_Å": "O 4.40 5.99 2.15; C 5.45 5.53 2.68; O 6.51 5.08 2.15"}}, {"copies": 3, "per_nm²": 2.3, "each_further_copy_eV": {"rev-vdW-DF2": 1.65, "r²SCAN+rVV10": 1.68, "optB88-vdW": 1.52, "RPBE": 2.66, "range": "1.14 eV, 61% of their mean size (0.16 eV without RPBE)", "signs": "agree"}, "mean_of_all_copies_eV": {"rev-vdW-DF2": 1.67, "r²SCAN+rVV10": 1.7, "optB88-vdW": 1.54, "RPBE": 2.64}, "in_rev-vdW-DF2": {"copies_by_their_bonds": {"O to 1 Pt (×2)": 3}, "bonds_to_the_slab_Å": {"O–Pt": "2.11 to 2.13"}, "to_the_nearest_other_copy_Å": "2.89", "mean_bader_charge_e": -0.43, "work_function_eV": 5.07, "largest_move_of_a_slab_atom_Å": 0.09, "the_last_copy's_wavenumbers_cm-1": "107 137 154 299 339 346 753 952 1283 1317 1493 2941", "structure_Å": "O 2.41 1.49 2.15; C 3.46 1.02 2.67; O 4.50 0.56 2.13; O 7.45 -0.34 2.15; C 7.33 0.80 2.67; O 7.21 1.94 2.13; O 6.52 4.95 2.15; C 5.59 4.27 2.67; O 4.66 3.60 2.13"}}, {"copies": 5, "per_nm²": 3.9, "each_further_copy_eV": {"rev-vdW-DF2": 1.67, "r²SCAN+rVV10": 1.71, "optB88-vdW": 1.53, "RPBE": 2.68, "range": "1.15 eV, 61% of their mean size (0.18 eV without RPBE)", "signs": "agree"}, "mean_of_all_copies_eV": {"rev-vdW-DF2": 1.67, "r²SCAN+rVV10": 1.71, "optB88-vdW": 1.54, "RPBE": 2.65}, "in_rev-vdW-DF2": {"copies_by_their_bonds": {"O to 1 Pt (×2)": 5}, "bonds_to_the_slab_Å": {"O–Pt": "2.11 to 2.13"}, "to_the_nearest_other_copy_Å": "2.83 to 2.87", "mean_bader_charge_e": -0.43, "work_function_eV": 4.61, "largest_move_of_a_slab_atom_Å": 0.1, "the_last_copy's_wavenumbers_cm-1": "109 142 163 299 338 346 755 951 1287 1318 1497 2933", "structure_Å": "O 1.64 4.38 2.14; C 0.72 3.69 2.67; O -0.20 3.01 2.14; O 5.95 10.30 2.14; C 5.02 9.64 2.67; O 4.07 8.98 2.14; O 7.27 2.19 2.14; C 8.31 1.73 2.68; O 9.36 1.25 2.15; O 2.48 1.47 2.13; C 3.52 1.00 2.67; O 4.57 0.53 2.14; O 4.55 3.62 2.13; C 4.44 4.76 2.67; O 4.32 5.90 2.14"}}, {"copies": 6, "per_nm²": 4.7, "each_further_copy_eV": {"rev-vdW-DF2": 1.69, "r²SCAN+rVV10": 1.68, "optB88-vdW": 1.55, "RPBE": 2.94, "range": "1.39 eV, 71% of their mean size (0.14 eV without RPBE)", "signs": "agree"}, "mean_of_all_copies_eV": {"rev-vdW-DF2": 1.67, "r²SCAN+rVV10": 1.7, "optB88-vdW": 1.54, "RPBE": 2.7}, "in_rev-vdW-DF2": {"copies_by_their_bonds": {"O to 1 Pt (×2)": 6}, "bonds_to_the_slab_Å": {"O–Pt": "2.11 to 2.14"}, "to_the_nearest_other_copy_Å": "2.77 to 2.80", "mean_bader_charge_e": -0.43, "work_function_eV": 4.47, "largest_move_of_a_slab_atom_Å": 0.1, "the_last_copy's_wavenumbers_cm-1": "121 156 167 289 330 342 759 951 1295 1320 1505 2928", "structure_Å": "O -3.65 9.15 2.14; C -4.59 8.49 2.67; O -5.53 7.84 2.12; O 6.67 4.82 2.13; C 5.72 4.16 2.66; O 4.79 3.50 2.12; O 1.71 4.45 2.13; C 0.79 3.77 2.67; O -0.14 3.09 2.14; O 9.83 1.07 2.13; C 10.88 0.61 2.66; O 11.93 0.15 2.12; O 2.54 1.55 2.12; C 3.58 1.07 2.65; O 4.63 0.60 2.13; O 4.06 6.37 2.12; C 3.89 7.50 2.66; O 3.73 8.63 2.14"}}, {"copies": 8, "per_nm²": 6.2, "each_further_copy_eV": {"rev-vdW-DF2": 1.7, "r²SCAN+rVV10": 1.71, "optB88-vdW": 1.55, "RPBE": 2.94, "range": "1.39 eV, 70% of their mean size (0.16 eV without RPBE)", "signs": "agree"}, "mean_of_all_copies_eV": {"rev-vdW-DF2": 1.68, "r²SCAN+rVV10": 1.71, "optB88-vdW": 1.54, "RPBE": 2.76}, "in_rev-vdW-DF2": {"copies_by_their_bonds": {"O to 1 Pt (×2)": 8}, "bonds_to_the_slab_Å": {"O–Pt": "2.11 to 2.16"}, "to_the_nearest_other_copy_Å": "2.73 to 2.75", "mean_bader_charge_e": -0.43, "work_function_eV": 4.16, "largest_move_of_a_slab_atom_Å": 0.11, "the_last_copy's_wavenumbers_cm-1": "150 165 201 300 339 357 762 949 1297 1321 1505 2931", "structure_Å": "O -3.67 9.17 2.12; C -4.58 8.48 2.65; O -5.51 7.81 2.12; O 6.61 4.85 2.12; C 5.66 4.20 2.65; O 4.73 3.54 2.11; O 1.73 4.40 2.11; C 0.79 3.75 2.66; O -0.16 3.11 2.14; O -0.87 8.13 2.12; C 0.20 7.70 2.65; O 1.26 7.27 2.12; O 7.36 -0.31 2.11; C 7.27 0.83 2.65; O 7.17 1.97 2.12; O 9.93 1.08 2.12; C 10.98 0.62 2.65; O 12.02 0.14 2.11; O 2.47 1.56 2.11; C 3.51 1.08 2.64; O 4.56 0.62 2.11; O 4.08 6.38 2.10; C 3.95 7.51 2.64; O 3.84 8.65 2.11"}}, {"copies": 9, "per_nm²": 7.0, "each_further_copy_eV": {"rev-vdW-DF2": 1.71, "r²SCAN+rVV10": 1.72, "optB88-vdW": 1.55, "RPBE": 3.0, "range": "1.45 eV, 73% of their mean size (0.17 eV without RPBE)", "signs": "agree"}, "mean_of_all_copies_eV": {"rev-vdW-DF2": 1.68, "r²SCAN+rVV10": 1.71, "optB88-vdW": 1.54, "RPBE": 2.79}, "in_rev-vdW-DF2": {"copies_by_their_bonds": {"O to 1 Pt (×2)": 9}, "bonds_to_the_slab_Å": {"O–Pt": "2.11 to 2.15"}, "to_the_nearest_other_copy_Å": "2.72 to 2.74", "mean_bader_charge_e": -0.43, "work_function_eV": 4.03, "largest_move_of_a_slab_atom_Å": 0.15, "the_last_copy's_wavenumbers_cm-1": "137 147 181 284 330 348 759 951 1294 1314 1507 2913", "structure_Å": "O -0.13 2.64 2.11; C 0.91 2.16 2.64; O 1.96 1.71 2.10; O -0.85 5.47 2.11; C -1.78 4.80 2.64; O -2.70 4.12 2.10; O 1.96 4.68 2.11; C 1.85 5.82 2.64; O 1.72 6.95 2.10; O 1.12 9.81 2.11; C 0.19 9.13 2.64; O -0.74 8.47 2.11; O 5.89 10.27 2.13; C 4.95 9.60 2.65; O 4.03 8.93 2.10; O -3.34 7.00 2.13; C -3.44 8.14 2.65; O -3.56 9.27 2.11; O 4.74 0.81 2.11; C 4.62 1.94 2.64; O 4.51 3.09 2.11; O 7.32 2.17 2.11; C 8.37 1.70 2.64; O 9.41 1.22 2.11; O 4.53 6.07 2.13; C 5.58 5.58 2.65; O 6.62 5.13 2.10"}}, {"copies": 10, "per_nm²": 7.8, "each_further_copy_eV": {"rev-vdW-DF2": 2.95, "r²SCAN+rVV10": 3.01, "optB88-vdW": 2.8, "RPBE": 4.4, "range": "1.60 eV, 49% of their mean size (0.21 eV without RPBE)", "signs": "agree"}, "mean_of_all_copies_eV": {"rev-vdW-DF2": 1.81, "r²SCAN+rVV10": 1.84, "optB88-vdW": 1.67, "RPBE": 2.95}, "in_rev-vdW-DF2": {"copies_by_their_bonds": {"O to 1 Pt (×2)": 9, "O to 1 Pt": 1}, "bonds_to_the_slab_Å": {"O–Pt": "2.04 to 2.14"}, "to_the_nearest_other_copy_Å": "2.56 to 2.68", "mean_bader_charge_e": -0.42, "work_function_eV": 4.68, "largest_move_of_a_slab_atom_Å": 0.1, "the_last_copy_is_bonded": "O to 1 Pt (×2)", "the_last_copy's_wavenumbers_cm-1": "166 171 222 300 339 364 763 952 1296 1320 1503 2934", "structure_Å": "O -3.01 4.13 2.08; C -3.07 5.28 2.61; O -3.10 6.41 2.06; O -3.20 9.36 2.06; C -2.17 8.88 2.61; O -1.11 8.43 2.08; O 2.12 1.44 2.08; C 1.24 0.72 2.63; O 0.28 0.10 2.09; O 1.47 9.91 2.09; C 2.51 9.44 2.63; O 3.56 8.99 2.10; O 4.45 6.10 2.12; C 5.48 5.57 2.63; O 6.47 5.02 2.07; O 6.87 2.14 2.08; C 5.96 1.43 2.61; O 5.06 0.73 2.08; O 2.08 4.26 2.08; C 3.09 3.75 2.62; O 4.16 3.34 2.10; O 6.87 8.16 4.24; C 6.28 8.26 3.16; O 6.84 7.76 2.08; O 11.60 2.74 2.10; C 10.66 2.07 2.63; O 9.78 1.34 2.09; O 1.43 7.02 2.10; C 0.51 6.33 2.63; O -0.40 5.65 2.08"}}, {"copies": 11, "per_nm²": 8.6, "each_further_copy_eV": {"rev-vdW-DF2": 3.88, "r²SCAN+rVV10": 4.1, "optB88-vdW": 3.68, "RPBE": 4.97, "range": "1.29 eV, 31% of their mean size (0.42 eV without RPBE)", "signs": "agree"}, "mean_of_all_copies_eV": {"rev-vdW-DF2": 2.0, "r²SCAN+rVV10": 2.04, "optB88-vdW": 1.85, "RPBE": 3.13}, "in_rev-vdW-DF2": {"copies_by_their_bonds": {"O to 1 Pt (×2)": 8, "O to 1 Pt": 3}, "bonds_to_the_slab_Å": {"O–Pt": "2.02 to 2.12"}, "to_the_nearest_other_copy_Å": "2.46 to 2.65", "mean_bader_charge_e": -0.4, "work_function_eV": 5.79, "largest_move_of_a_slab_atom_Å": 0.14, "the_last_copy_is_bonded": "O to 1 Pt", "the_last_copy's_wavenumbers_cm-1": "82 143 185 232 278 301 717 1010 1164 1321 1606 3067", "structure_Å": "O 6.94 4.88 2.08; C 8.01 4.46 2.62; O 9.05 4.02 2.07; O 9.96 1.12 2.06; C 11.01 0.66 2.59; O 12.01 0.13 2.04; O -0.75 8.25 2.07; C 0.32 7.87 2.61; O 1.37 7.43 2.06; O 1.56 1.41 4.19; C 1.86 1.99 3.16; O 2.14 1.27 2.08; O 7.61 -0.38 2.01; C 7.49 0.75 2.57; O 7.36 1.89 2.04; O 5.23 0.01 4.25; C 4.52 0.13 3.26; O 5.08 0.52 2.13; O -0.37 3.13 2.07; C -0.55 4.26 2.61; O -0.71 5.39 2.06; O 3.93 6.01 2.04; C 2.95 5.43 2.59; O 1.99 4.81 2.03; O 4.03 8.70 2.06; C 5.05 8.19 2.60; O 6.11 7.76 2.06; O -3.24 6.85 2.06; C -3.45 7.97 2.60; O -3.63 9.09 2.06; O 4.51 3.67 4.28; C 4.97 3.26 3.21; O 4.24 3.36 2.12"}}, {"copies": 12, "per_nm²": 9.3, "each_further_copy_eV": {"rev-vdW-DF2": 4.6, "r²SCAN+rVV10": 4.9, "optB88-vdW": 4.41, "RPBE": 5.73, "range": "1.32 eV, 27% of their mean size (0.49 eV without RPBE)", "signs": "agree"}, "mean_of_all_copies_eV": {"rev-vdW-DF2": 2.22, "r²SCAN+rVV10": 2.28, "optB88-vdW": 2.06, "RPBE": 3.35}, "in_rev-vdW-DF2": {"copies_by_their_bonds": {"O to 1 Pt (×2)": 7, "O to 1 Pt": 5}, "bonds_to_the_slab_Å": {"O–Pt": "2.00 to 2.11"}, "to_the_nearest_other_copy_Å": "2.42 to 2.67", "mean_bader_charge_e": -0.38, "work_function_eV": 6.62, "largest_move_of_a_slab_atom_Å": 0.15, "the_last_copy_is_bonded": "O to 1 Pt", "the_last_copy's_wavenumbers_cm-1": "103 133 201 225 266 294 698 981 1117 1299 1602 3083", "structure_Å": "O 4.27 0.89 4.14; C 4.96 0.56 3.18; O 4.44 0.72 1.97; O -2.73 4.23 2.02; C -2.90 5.37 2.55; O -3.02 6.48 1.97; O 1.41 7.08 2.08; C 0.53 6.34 2.61; O -0.37 5.65 2.05; O 4.17 5.90 2.15; C 3.74 6.47 3.25; O 3.54 5.79 4.25; O 11.69 2.73 2.04; C 10.76 2.08 2.59; O 9.86 1.37 2.04; O 2.00 4.17 2.02; C 3.01 3.63 2.57; O 4.07 3.23 2.02; O 7.62 1.46 4.17; C 7.68 2.17 3.18; O 6.91 1.94 2.13; O 1.42 9.90 2.03; C 2.50 9.59 2.61; O 3.59 9.21 2.07; O 7.04 8.25 4.16; C 6.33 8.24 3.17; O 6.78 7.66 2.07; O 2.00 1.42 2.01; C 1.18 0.66 2.58; O 0.23 0.01 2.04; O -3.33 9.22 1.99; C -2.31 8.74 2.57; O -1.20 8.41 2.06; O 6.92 5.00 4.27; C 6.36 4.68 3.23; O 6.93 5.05 2.09"}}, {"copies": 14, "per_nm²": 10.9, "each_further_copy_eV": {"rev-vdW-DF2": 5.43, "r²SCAN+rVV10": 5.74, "optB88-vdW": 5.23, "RPBE": 6.61, "range": "1.38 eV, 24% of their mean size (0.51 eV without RPBE)", "signs": "agree"}, "mean_of_all_copies_eV": {"rev-vdW-DF2": 2.67, "r²SCAN+rVV10": 2.78, "optB88-vdW": 2.52, "RPBE": 3.81}, "in_rev-vdW-DF2": {"copies_by_their_bonds": {"O to 1 Pt": 9, "O to 1 Pt (×2)": 4, "H to 1 Pt; O to 1 Pt": 1}, "bonds_to_the_slab_Å": {"H–Pt": "1.86", "O–Pt": "2.00 to 2.09"}, "to_the_nearest_other_copy_Å": "2.36 to 2.60", "mean_bader_charge_e": -0.34, "work_function_eV": 7.78, "moment_of_the_cell_μB": 0.44, "largest_move_of_a_slab_atom_Å": 0.17, "the_last_copy_is_bonded": "O to 1 Pt", "the_last_copy's_wavenumbers_cm-1": "99 155 211 228 291 339 608 956 1031 1270 1590 3040", "structure_Å": "O 6.72 5.74 4.24; C 7.31 5.42 3.23; O 6.58 5.17 2.12; O -3.44 9.23 1.92; C -3.32 8.11 2.50; O -3.25 6.96 1.96; O 3.99 9.17 1.98; C 3.95 10.30 2.55; O 3.71 11.42 2.01; O 3.95 6.32 2.02; C 2.92 6.83 2.58; O 2.69 7.04 3.75; O 2.11 1.29 1.90; C 1.20 0.63 2.48; O 0.24 0.02 1.92; O 5.40 3.09 4.08; C 4.89 3.71 3.17; O 4.63 3.07 2.02; O 1.92 10.27 4.22; C 1.20 10.54 3.27; O 1.43 9.91 2.11; O -0.45 1.98 4.18; C -0.85 2.63 3.23; O -0.16 2.62 2.10; O 7.17 2.24 1.97; C 8.12 2.85 2.53; O 9.01 3.56 1.99; O -1.00 8.23 2.05; C -0.18 8.19 3.08; O -0.62 8.38 4.21; O 2.41 3.08 3.75; C 1.91 4.12 3.39; O 1.75 4.68 2.20; O 3.97 -0.04 4.12; C 4.15 0.65 3.13; O 4.77 0.20 2.05; O -1.58 5.42 4.11; C -0.83 5.61 3.17; O -1.23 5.29 1.96; O 6.39 8.78 4.08; C 5.91 8.04 3.24; O 6.48 7.98 2.04"}}], "denser_layers": "The search stopped once further copies bound over 3.5 eV more weakly than a lone one on PET-MAD. Beyond 12 in the cell further copies bind over 3.5 eV more weakly than a lone one in rev-vdW-DF2, so those rows are forced packings. A real layer may saturate well before that.", "lower_structures": ["In rev-vdW-DF2, with 14 in the cell, a start in which two copies came within bonding distance ended 6.63 eV a cell lower, so that layer is at best metastable."], "whether_the_methods_agree_on_further_copies": {"margin_eV": 0.05, "on_each_member's_sign": {"agree": 10, "disagree": 0}, "on_each_pair's_order": {"agree": 30, "disagree": 3, "too_close_to_tell": 12}}, "doubts": ["Some of these results are doubtful; see the notes after them."], "notes_on_the_results": {"doubts": ["The layer of 14 has a moment in r²SCAN+rVV10 that differs from rev-vdW-DF2's by over 2 μB, so that energy may include the slab's own magnetism."]}, "run_times": ["a search for a fragment's layers with the learned potential PET-MAD (132 atoms): 5,536 s on 16 vCPUs (Intel Xeon).", "anneals by molecular dynamics, and relaxations with a learned potential, and not DFT, 10 runs (80 to 132 atoms): 92 to 143 s each on one shared H100.", "relaxations with a learned potential, and not DFT, 10 runs (80 to 132 atoms): 1 to 7 s each on one shared H100.", "rev-vdW-DF2 relaxation of a slab in our DFT code, 40 runs (76 to 132 atoms): 85 to 1,574 s each on 16 vCPUs (AMD EPYC, Intel Xeon).", "rev-vdW-DF2 single point on a slab in our DFT code, with a search for lower electronic states, 12 runs (76 to 132 atoms): 26 to 1,570 s each on 16 vCPUs (AMD EPYC, Intel Xeon).", "r²SCAN+rVV10 single point on a slab in our DFT code, with a search for lower electronic states, 10 runs (76 to 124 atoms): 201 to 916 s each on 16 vCPUs (AMD EPYC, Intel Xeon).", "optB88-vdW single point on a slab in our DFT code, with a search for lower electronic states, 10 runs (76 to 124 atoms): 95 to 505 s each on 16 vCPUs (AMD EPYC, Intel Xeon).", "RPBE single point on a slab in our DFT code, with a search for lower electronic states, 10 runs (76 to 124 atoms): 68 to 401 s each on 16 vCPUs (AMD EPYC, Intel Xeon).", "rev-vdW-DF2 force constants of an adsorbate by finite differences in our DFT code, 10 runs (80 to 132 atoms): 427 to 1,807 s each on 16 vCPUs (AMD EPYC, Intel Xeon).", "r²SCAN+rVV10 single point on a slab in our DFT code, with a search for lower electronic states (132 atoms): 3,335 s on 32 vCPUs (Intel Xeon).", "optB88-vdW single point on a slab in our DFT code, with a search for lower electronic states (132 atoms): 294 s on 32 vCPUs (AMD EPYC).", "RPBE single point on a slab in our DFT code, with a search for lower electronic states (132 atoms): 343 s on 32 vCPUs (AMD EPYC)."]}